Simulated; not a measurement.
{"formula": "Ba3SnS5", "space_group": "I4/mcm", "property": "band gap under pressure", "method": {"name": "r²SCAN+rVV10, from cells of slightly less and more volume with the shape and atoms relaxed, at 0 K", "program": "dft", "known_error": "In our tests of r²SCAN on nine mostly stiff crystals without moments, the gap's dE/d ln V was on average 1.0 eV from the measured one and its dE/dP 7 meV per GPa, though a soft crystal's error per GPa can be many times that."}, "notes": ["The slopes leave out spin–orbit coupling, which can change them.", "The remaining notes are on the crystal's structure and ground state.", "The gap in r²SCAN+rVV10 is typically 20 to 30% too narrow, by our tests."], "caution": "Some of these results are doubtful; see the notes after them.", "structure": {"cell": {"a": 8.392, "c": 14.447}, "sites": [["Ba", "4a", 0, 0, 0.25], ["Ba", "8h", 0.1612, 0.6612, 0], ["Sn", "4b", 0, 0.5, 0.25], ["S", "4c", 0, 0, 0], ["S", "16l", 0.1548, 0.6548, 0.3527]], "relaxed_in": "r²SCAN+rVV10", "starting_structure": "a calculated one from the Materials Project"}, "values": {"gap_slope_with_pressure_meV_per_GPa": -4.0, "gap_slope_with_log_volume_eV": 0.16, "least_direct_gap_slope_with_log_volume_eV": 0.16, "hydrostatic_bulk_modulus_GPa": 40.8}, "ground_state": {"method": "r²SCAN+rVV10", "program": "dft", "energy_above_hull_meV_per_atom": 22, "band_gap_eV": 2.09, "band_gap_with_spin_orbit_eV": 2.1, "magnetic_order": "none"}, "notes_on_the_results": {"notes": ["With 2% less and more volume (steps of 0.02 in ln V), and the shape and atoms relaxed, the pressure changes by +0.86 and −0.77 GPa, which is a bulk modulus of 40.8 GPa. Each 1% of volume changes a by 0.40% and c by 0.19%.", "The r²SCAN+rVV10 gap changes by −2 meV when squeezed and by +5 meV when stretched, so dE/d ln V is 0.16 eV and dE/dP is −4.0 meV per GPa. The two sides differ, so that slope is rough.", "The gap stays direct, so the least direct gap has nearly the same slope.", "A slope of under 1 eV in the volume is within the method's error, so even its sign is unsure."]}, "run_times": {"this_property": ["r²SCAN+rVV10 relaxation in a fixed cell, 5 runs (18 atoms, 75 k-points): from 8 s (1 step) to 17 s (5 steps) on 16 vCPUs (AMD EPYC), summing to 64 s.", "r²SCAN+rVV10 single point with band energies, 3 runs (18 atoms, 16 k-points, bands at 22 k-points): 8 to 9 s each on 16 vCPUs (AMD EPYC), summing to 26 s.", "Together these used 24 vCPU-minutes."]}}